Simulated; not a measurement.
{"property": "core-level binding energies and their shifts (XPS)", "surface": "bare RuAl(110)", "species": "BMe3 (trimethylborane), adsorbed whole. 2 of its H are each bonded to 1 Ru of the surface; 2 of its C are each bonded to 1 Ru of the surface; its B is bonded to 2 Ru of the surface.", "structure_from": "r²SCAN+rVV10 in our DFT code relaxed it, after a search with a learned potential. It's the lowest structure found in which the adsorbate stays whole, and its reactions, which may lead lower, weren't searched for. In that functional it lies at -1.23 eV from the clean slab and the free adsorbate.", "series": ["Core levels after adsorption of compounds of B on bare RuAl(110), changing the ligands", "Core levels after adsorption of the compounds MMe3 on bare RuAl(110), changing the central atom M", "Core levels after adsorption of BMe3 on bare silicides and aluminides, changing the compound"], "slab": "The slab was cut from the bulk crystal, with 4 atomic layers. The lowest 2 are held at the bulk's places. Here its cell has 32 Ru, 32 Al, B, 3 C and 9 H in all, on 1.00 nm², which makes 1.00 of the added species per nm².", "definition": "A binding energy is the energy that takes one electron out of that atom's core shell, with the other electrons relaxed and the nuclei held, as in the main line of an X-ray photoelectron spectrum (XPS). It counts from the Fermi level. For a shift from a gas, the clean face's work function is added. A shift is this line less the other, so that a positive one is a higher binding energy. Its initial-state part is the change in the depth of the shell's Kohn–Sham level without a hole, and its final-state part is the rest, which is negative where the hole is better screened. Satellites, multiplets and vibrations are left out.", "method": "Plane-wave PAW DFT in VASP 6.6.1, in r²SCAN, RPBE and PBEsol, all on that one structure, with a cutoff of 450 eV, real-space projectors, Gaussian smearing of 0.15 eV, a Γ-centred 3×3 mesh, and the Coulomb kernel cut off across the vacuum. The PAW files are Ru, Al_GW, B, C and H. Each energy is the difference of two self-consistent total energies, with and without the hole (ΔSCF). The hole is spherical and has no spin, and the rest of the core is frozen. The runs have no spin. The electron goes to the Fermi level. Our own classical correction, for a charge and its mirror image with the calculated dipole, takes out the repulsion of the hole's periodic images. Charges are Bader's, from critic2, and count the hole's own. They're only a rough guide to a shift, since a hole makes its atom's basin swell, and the border between two atoms of one element moves easily. So a species' gain of Bader electrons overstates what the hole draws from the slab, most of all where its atom is bonded to the surface. A bond here is a distance within about 0.4 Å of the sum of two covalent radii.", "scale": "The calculation gives only differences, so each functional is made to match one measured line of each element, which no shift depends on: B 1s at 199.98 eV in BCl3 gas (as given by Beach, 1985); C 1s at 290.84 eV in CH4 gas (as given by Wang and Chong, 2025); Ru 3d5/2 at 280 eV from the Fermi level in ruthenium (as given by the X-Ray Data Booklet); Al 2p3/2 at 72.7 eV from the Fermi level in aluminium (as given by Preobrajenski et al., 2021).", "known_errors": "Our lab check was on faces of metals, clean and with atoms or small molecules. r²SCAN missed 19 measured shifts of the substrate's own top atoms by 0.07 eV on average, or 20% of their mean size (RPBE by 0.06 eV and PBEsol by 0.06 eV), and by 0.1 at most, and had the right sign in 15 of the 15 of 0.2 eV or more. It missed 34 binding energies by 0.20 eV on average, or 0.05% (RPBE by 0.26 eV and PBEsol by 0.27 eV), and by 0.7 at most. In a change of those from one species or surface to another it missed by 0.29 eV, or 23% of the changes' mean size. That met our own marks. It had no case like this one, with such a species on this sort of substrate, so these values' errors may be larger. The scale of Ru and Al is set in a metallic crystal, and carries over to other materials less well. On such scales r²SCAN's binding energies of gases were off from measurements by -0.1 to +0.1 eV for Sn, -1.2 to -0.3 eV for Ti, -1.1 to -0.3 eV for Cr, +0.3 to +0.4 eV for Fe and +0.2 to +0.9 eV for Co (at most 0.3%), and no other element was tested. A distance between such a line and another element's has that error too, and shifts between like compounds should be surer. On the molecules by which we chose the PAW files, r²SCAN's shifts differed on average from those of all-electron PySCF, whose whole core relaxes, by 0.10 eV for B (3%; 5 molecules; 0.12 eV in the final-state part alone), 0.05 eV for C (1%; 10 molecules; 0.03 eV in the final-state part alone), 0.34 eV for Ru (5%; 3 molecules; 0.07 eV in the final-state part alone) and 0.15 eV for Al (6%; 6 molecules; 0.09 eV in the final-state part alone). In tests on Al, Cu or Ru, a line moved by 0.02 eV on average and 0.07 at most with the holes twice as far apart, at the same coverage (6 holes, in PBEsol); by 0.01 eV on average and 0.02 at most with a finer k-mesh (6 holes, in PBEsol); by 0.04 eV on average and 0.14 at most with a cutoff of 600 eV and exact projectors (6 holes, in r²SCAN). At the top of a tall species the holes' distance moved one by 0.11 eV. No thicker slab of a metal was tested. No shift of a surface species from a free molecule was checked against measurements, and such a one also has the error of the face's vacuum level. The lines are for this coverage, and include the field of the species in the other cells. In three PBEsol tests outside metals, a quarter of the coverage moved a line by 0.14 to 0.37 eV, or 14 to 27% of the species' change to the vacuum level. A line also depends on its structure: bonds 0.02 Å shorter moved one molecule's Hf 4f by 0.22 eV.", "substrate": {"about": "Its own lines are of a hole in a supercell of 128 atoms of the bulk crystal, at the slab's calculated lattice. The scales' crystals have lattices of their own, so even a pure metal's line can differ a little from the one that sets its scale.", "binding_energy_eV": {"Ru 3d5/2": {"r²SCAN": 278.67, "RPBE": 278.71, "PBEsol": 278.68}, "Al 2p3/2": {"r²SCAN": 71.62, "RPBE": 71.71, "PBEsol": 71.67}}, "clean_face's_work_function_eV": {"r²SCAN": 4.75, "RPBE": 4.58, "PBEsol": 4.8}, "work_function_with_the_species_in_r²SCAN_eV": 4.25}, "lines": [{"line": "B 1s", "atom": "B1", "which_is": "B in BMe3, bonded to 3 C, and to 2 Ru of the surface", "atoms_like_it_with_itself": 1, "bond_lengths_ang": {"C": [1.61, 1.61, 1.65], "surface Ru": [2.58, 2.59]}, "height_over_the_clean_face's_outermost_heavy_atom_ang": 2.1, "binding_energy_eV": {"r²SCAN": 188.51, "RPBE": 188.87, "PBEsol": 188.84}, "shifts": [{"from": "free BMe3's B bonded to 3 C", "eV": {"r²SCAN": -2.66, "RPBE": -2.71, "PBEsol": -2.52}, "initial-state_part_in_r²SCAN_eV": 0.99, "final-state_part_in_r²SCAN_eV": -3.65}], "in_r²SCAN": {"bader_charge_without_and_with_the_hole_e": [1.6, -0.18], "species'_gain_of_bader_electrons_with_the_hole": 0.87, "correction_for_the_hole's_images_already_included_eV": -0.01}}, {"line": "C 1s", "atom": "C2", "which_is": "C in BMe3, bonded to 3 H and B, and to Ru of the surface", "atoms_like_it_with_itself": 2, "bond_lengths_ang": {"H": [1.09, 1.09, 1.17], "B": [1.61], "surface Ru": [2.4]}, "height_over_the_clean_face's_outermost_heavy_atom_ang": 2.5, "binding_energy_eV": {"r²SCAN": 283.64, "RPBE": 283.7, "PBEsol": 283.73}, "shifts": [{"from": "free BMe3's C bonded to 3 H and B", "eV": {"r²SCAN": -1.51, "RPBE": -1.61, "PBEsol": -1.43}, "initial-state_part_in_r²SCAN_eV": 1.41, "final-state_part_in_r²SCAN_eV": -2.92}], "in_r²SCAN": {"bader_charge_without_and_with_the_hole_e": [-0.66, -1.34], "species'_gain_of_bader_electrons_with_the_hole": 0.57, "correction_for_the_hole's_images_already_included_eV": -0.03}}, {"line": "C 1s", "atom": "C3", "which_is": "C in BMe3, bonded to 3 H and B", "atoms_like_it_with_itself": 1, "bond_lengths_ang": {"H": [1.1, 1.1, 1.1], "B": [1.65]}, "height_over_the_clean_face's_outermost_heavy_atom_ang": 2.6, "binding_energy_eV": {"r²SCAN": 283.37, "RPBE": 283.4, "PBEsol": 283.39}, "shifts": [{"from": "free BMe3's C bonded to 3 H and B", "eV": {"r²SCAN": -1.77, "RPBE": -1.9, "PBEsol": -1.76}, "initial-state_part_in_r²SCAN_eV": 1.09, "final-state_part_in_r²SCAN_eV": -2.86}], "in_r²SCAN": {"bader_charge_without_and_with_the_hole_e": [-0.68, -1.39], "species'_gain_of_bader_electrons_with_the_hole": 0.52, "correction_for_the_hole's_images_already_included_eV": -0.04}}, {"line": "Ru 3d5/2", "atom": "Ru4", "which_is": "surface Ru bonded to H, 6 Al and 4 Ru, and to C and B of the species", "atoms_like_it_with_itself": 2, "bond_lengths_ang": {"H": [1.85], "Al": [2.58, 2.58, 2.58, 2.6, 2.65, 2.66], "Ru": [2.94, 3.04, 3.06, 3.07], "species C": [2.4], "species B": [2.59]}, "height_over_the_clean_face's_outermost_heavy_atom_ang": 0.1, "binding_energy_eV": {"r²SCAN": 278.86, "RPBE": 278.89, "PBEsol": 278.87}, "shifts": [{"from": "the substrate's own line", "eV": {"r²SCAN": 0.19, "RPBE": 0.18, "PBEsol": 0.19}, "initial-state_part_in_r²SCAN_eV": 0.28, "final-state_part_in_r²SCAN_eV": -0.09}], "in_r²SCAN": {"bader_charge_without_and_with_the_hole_e": [-1.56, -1.42], "correction_for_the_hole's_images_already_included_eV": 0.0}}], "agreement_of_the_functionals": {"shifts_whose_sign_they_agree_on": 4, "shifts_whose_sign_they_disagree_on": 0, "their_mean_span": "0.13 eV, or 9% of the shifts' mean size"}, "clean_face's_top_atoms'_binding_energies_in_r²SCAN_eV": ["Ru bonded to 6 Al and 4 Ru, 0.0 Å deep: 278.53", "Ru bonded to 8 Al and 6 Ru, 2.1 Å deep: 278.81"], "structure": {"about": "In Å, with z along the outward normal. The atoms with lines are numbered, and the rest of the species and the slab's nearest atoms follow.", "cell_ang": [[11.907, 0.0, 0.0], [-5.954, 8.42, 0.0], [0.0, 0.0, 20.0]], "atoms": ["B1 0.00 0.00 0.00", "C2 1.36 0.74 0.43", "C3 0.00 -1.58 0.48", "Ru4 1.53 0.75 -1.96", "H -0.01 -1.52 1.58", "H 0.89 -2.17 0.22", "H -0.90 -2.17 0.22", "C -1.35 0.75 0.44", "H -1.15 1.68 0.97", "H -2.21 1.11 -0.28", "H -1.97 0.10 1.06", "H 1.17 1.68 0.96", "H 2.23 1.07 -0.28", "H 1.96 0.08 1.08", "Ru -1.51 0.75 -1.95", "Al 0.01 -1.33 -2.13", "Al 2.99 -1.37 -2.13", "Al 2.97 2.88 -2.12", "Al 0.01 2.85 -2.14", "Al 2.97 0.76 -4.18", "Al 0.01 0.76 -4.14", "Al -2.96 2.88 -2.12", "Ru 4.49 4.94 -2.12", "Ru -4.48 4.94 -2.12", "Ru 4.46 0.76 -2.12", "Ru -4.46 0.76 -2.12", "Ru 1.49 -1.34 -4.19", "Ru 1.50 2.85 -4.20", "Al -2.98 -1.36 -2.13"]}, "run_times": ["the ground state of a slab in VASP, in PBEsol and then RPBE and then r²SCAN (77 atoms): 1,116 s on 16 vCPUs (AMD EPYC).", "a core hole of a slab in VASP, in PBEsol and then RPBE and then r²SCAN, 4 runs (77 atoms): 831 to 1,003 s each on 16 vCPUs (AMD EPYC, Intel Xeon)."]}